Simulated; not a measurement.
{"formula": "RuAl", "space_group": "Pm-3m", "property": "an error bar on a formation energy", "method": {"name": "BEEF-vdW's ensemble, starting from the crystal as relaxed in r²SCAN", "program": "VASP 6.6.1", "settings": {"compare": "elements"}, "run_in": "BEEF-vdW", "as_run": ["Energies in BEEF-vdW, by VASP. Each spread is one standard deviation over its ensemble of functionals, with the structures and densities held.", "The crystal was relaxed again in BEEF-vdW, without spin, as its ground state had no moments, and its volume grew by 2.8%."], "by_quantity": ["formation energy: BEEF-vdW, with its ensemble's spread"], "in_general": "The crystal, its elements and competing phases are relaxed in BEEF-vdW, a trained functional with an ensemble of variants (Wellendorff et al., 2012). Of our 124 nonmagnetic compounds, 65% had a measured enthalpy within one spread. BEEF-vdW's formation enthalpies were 0.18 eV per atom too shallow for insulators, 0.12 for carbides, nitrides and borides, and about right for intermetallics. The spread misses errors that all variants share, as in NiO. VASP gives the energies, their parts, forces and stresses, and ASE makes the ensemble's members from the parts. Our own scripts step the structures to their minima, take differences between phases, and work out the members' spread and shares."}, "notes": ["Energies in BEEF-vdW, by VASP. Each spread is one standard deviation over its ensemble of functionals, with the structures and densities held.", "It wasn't set against any competing phase."], "values": {"formation_energy_in_BEEF-vdW_in_eV_per_atom": -0.668, "spread_of_the_formation_energy_over_BEEF-vdW's_ensemble_in_eV_per_atom": 0.078}, "structure": {"cell": {"a": 2.982}, "sites": [["Ru", "1a", 0, 0, 0], ["Al", "1b", 0.5, 0.5, 0.5]], "relaxed_in": "r²SCAN", "starting_structure": "a measured one from the Crystallography Open Database"}, "notes_on_the_results": {"notes": ["The crystal was relaxed again in BEEF-vdW, without spin, as its ground state had no moments, and its volume grew by 2.8%.", "Formation energy: −0.668 eV per atom, with a spread of 0.078, from hcp Ru (space group P6_3/mmc) and fcc Al (space group Fm-3m)."], "on_the_method": {"uncertainty_of_the_calculation": {"formation energy": "0.08 eV per atom"}}}, "run_times": {"this_calculation": ["VASP, BEEF-vdW single point (2 atoms, 256 k-points, light settings): 8 s on 16 vCPUs (Intel Xeon).", "The learned potential PET-OMat, finite-difference Hessian to precondition DFT's relaxation, 2 runs (2 atoms): 8 to 9 s each on 4 vCPUs (Intel Xeon).", "VASP, BEEF-vdW relaxation, 2 runs (2 atoms, 3 steps): 42 s (4,000 k-points) and 43 s (2,048 k-points) on 16 vCPUs.", "VASP, BEEF-vdW single point with its error ensemble, 3 runs: from 16 s (1 atom, 19×19×19 k-mesh) to 26 s (2 atoms, 4,719 k-points) on 16 vCPUs, summing to 61 s.", "Together these used 42 vCPU-minutes."]}}